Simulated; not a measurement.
{"formula": "LiBiCu2F8", "space_group": "I422", "property": "altermagnetism and spin splitting", "method": {"name": "r²SCAN+U (U = 3 eV on Cu)", "program": "dft", "known_error": "Its classing of a given order agreed with a second analysis for all 137 antiferromagnets in our tests, so it is as sure as the calculated order and structure."}, "notes": ["The values leave out spin–orbit coupling.", "The remaining notes are on the crystal's structure and ground state.", "In our tests on five chlorides and bromides, the gap in r²SCAN with a U was up to 1.5 eV too narrow. We have tested no fluoride, whose gap may be several eV too narrow.", "r²SCAN+U can choose the wrong magnetic order, or give one to a crystal that really has none.", "Where Cu is beyond divalent, the gap and the moments can be false: r²SCAN with a U gave both to LaCuO₃, whose films are paramagnetic metals (Wang et al., arXiv:2504.07369, 2025)."], "values": {"is_altermagnet": false, "largest_spin_moment_within_a_sphere_μB": 0.79, "best_other_order_less_best_altermagnet_meV_per_magnetic_atom": -1.1}, "structure": {"cell": {"a": 5.32, "c": 10.34}, "sites": [["Li", "2a", 0, 0, 0], ["Bi", "2b", 0, 0, 0.5], ["Cu", "4d", 0, 0.5, 0.25], ["F", "16k", 0.1785, 0.3139, 0.8772]], "relaxed_in": "r²SCAN+U (U = 3 eV on Cu)", "starting_structure": "a calculated one, made by putting other elements into a structure from the Materials Project or the Crystallography Open Database and relaxing it with the learned potential PET-OMat"}, "ground_state": {"method": "r²SCAN+U", "program": "dft", "energy_above_hull_meV_per_atom": 31, "magnetic_order": "antiferromagnetic"}, "notes_on_the_results": {"notes": ["In the calculated order, spins are parallel out to 3.76 Å, and opposed in all of the Cu–Cu pairs at 5.17 Å and in none at 5.32 Å. The real crystal's pattern can be another.", "It isn't an altermagnet, since a translation takes one spin's atoms to the other's, which makes the two spins' bands the same at every k-point. Of the orders that were searched, the best altermagnet lies 1.1 meV per Cu higher. That compares the best order of each sort on the structure and k-points of the search's rougher runs, and so leaves out what each gains by relaxing."]}}